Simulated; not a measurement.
{"formula": "ScZr5Ru4", "space_group": "P4/mmm", "property": "magnetic moments under pressure", "method": {"name": "r²SCAN, from cells of slightly less and more volume with the shape and atoms relaxed, at 0 K", "program": "dft", "known_error": "In our tests of r²SCAN on three strongly magnetic metals, the net moment's fall with pressure was within 12% of the measured one in two of them, but three times too small in YFe₂, and in 29 crystals whose d ln m/d ln V was 1 or more, another meta-GGA found no magnetic order in half, and typically differed by a factor of two in the rest."}, "notes": ["The remaining notes are on the crystal's structure and ground state.", "r²SCAN can give a metal moments that are too large, or that the real one lacks, and can choose the wrong order."], "caution": "The crystal's structure or ground state is in some doubt; see the notes after the results.", "values": {"log_moment_slope_with_log_volume": 2.23, "hydrostatic_bulk_modulus_GPa": 125}, "structure": {"cell": {"a": 3.261, "c": 17.533}, "sites": [["Sc", "1a", 0, 0, 0], ["Zr", "1d", 0.5, 0.5, 0.5], ["Zr", "2h", 0.5, 0.5, 0.1284], ["Zr", "2h", 0.5, 0.5, 0.3138], ["Ru", "2g", 0, 0, 0.2206], ["Ru", "2g", 0, 0, 0.4068]], "relaxed_in": "r²SCAN", "starting_structure": "a calculated one from the Alexandria database"}, "ground_state": {"method": "r²SCAN", "program": "dft", "energy_above_hull_meV_per_atom": 54, "magnetic_order": "ferromagnetic", "kind_of_order_is_decided_in_this_method": false}, "notes_on_the_results": {"notes": ["With 2% less and more volume (steps of 0.02 in ln V), and the shape and atoms relaxed, in the same magnetic order, the pressure changes by +2.65 and −2.33 GPa, which is a bulk modulus of 125 GPa. Each 1% of volume changes a by 0.19% and c by 0.61%.", "The integral of the spin density's size, which is 0.29 μB per atom, changes by −5.33% when squeezed and by +3.60% when stretched, so d ln m/d ln V is 2.23. The net moment changes by −0.159 and +0.121 μB per formula unit.", "The remaining notes are on the crystal's structure and ground state.", "The magnetic order is undecided, since the lowest states are too close to rank with confidence."]}, "run_times": {"this_property": ["r²SCAN relaxation in a fixed cell, 7 runs (10 atoms, 484 k-points, spin-polarised): from 15 s (2 steps) to 68 s (4 steps) on 16 vCPUs, summing to 4.3 min."]}}